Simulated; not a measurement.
{"formula": "Ba2Zn2O2TeSe", "space_group": "P3m1", "property": "dielectric response", "method": {"name": "r²SCAN perturbation theory, at 0 K", "program": "dft", "known_error": "In our tests against measurements, in r²SCAN, electronic permittivities of main-group and closed-shell compounds were typically 4% too high (65 crystals), and static ones under 20 were 4% off (85, mostly measured at room temperature)."}, "notes": ["In our tests on crystals that have gaps under 1.5 eV and no Pb or Bi, the electronic permittivity was up to 40% off.", "The indices and the reflectance, at normal incidence, hold well below the gap and above the vibrations, and the polarisability is by Clausius and Mossotti's relation. A single permittivity is a mean over directions, and the single index and the reflectance follow from the mean electronic permittivity. The principal indices are listed lowest first, and the birefringence is their spread.", "Tensors have x along a and y in the plane of a and b, and a Born tensor is that of the atom at its site's listed position, with a row for each direction of the field. An element's sites are numbered in the structure's order.", "The listed frequencies are harmonic, at Γ and transverse, with each degenerate set given once. Stability away from Γ wasn't calculated.", "The static permittivity is for a cell that keeps its shape, so it leaves out any part from a piezoelectric strain.", "The values leave out spin–orbit coupling.", "The remaining notes are on the crystal's structure and ground state.", "The gap of an oxide of Zn, Cd, In or tetravalent Sn in r²SCAN is often half the real one.", "With spin–orbit coupling a gap in r²SCAN is usually too narrow, so it needn't be nearer the real one than the gap without."], "caution": "Some of these results are doubtful; see the notes after them.", "structure": {"cell": {"a": 4.248, "c": 12.517}, "sites": [["Ba", "1a", 0, 0, 0], ["Ba", "1b", "1/3", "2/3", 0.4819], ["Zn", "1c", "2/3", "1/3", 0.2711], ["Zn", "1c", "2/3", "1/3", 0.7892], ["O", "1c", "2/3", "1/3", 0.4217], ["O", "1c", "2/3", "1/3", 0.9403], ["Te", "1a", 0, 0, 0.7044], ["Se", "1b", "1/3", "2/3", 0.2038]], "relaxed_in": "r²SCAN", "starting_structure": "a calculated one from the Open Quantum Materials Database"}, "values": {"static_permittivity": 11.6, "electronic_permittivity": 5.25, "ionic_permittivity": 6.39, "refractive_index": 2.29, "principal_refractive_indices": [2.095, 2.383, 2.383], "birefringence": 0.288, "reflectance_below_the_gap": 0.154, "electronic_polarisability_Å3_per_formula_unit": 27.4, "static_permittivity_tensor": [[13.2, 0, 0], [0, 13.2, 0], [0, 0, 8.56]], "electronic_permittivity_tensor": [[5.68, 0, 0], [0, 5.68, 0], [0, 0, 4.39]], "born_charges_e": [{"site": "Ba1", "mean": 2.7, "tensor": [[2.7, 0, 0], [0, 2.7, 0], [0, 0, 2.69]]}, {"site": "Ba2", "mean": 2.68}, {"site": "Zn1", "mean": 2.15, "tensor": [[2.37, 0, 0], [0, 2.37, 0], [0, 0, 1.7]]}, {"site": "Zn2", "mean": 2.0, "tensor": [[2.21, 0, 0], [0, 2.21, 0], [0, 0, 1.58]]}, {"site": "O1", "mean": -2.58, "tensor": [[-2.5, 0, 0], [0, -2.5, 0], [0, 0, -2.76]]}, {"site": "O2", "mean": -2.6, "tensor": [[-2.5, 0, 0], [0, -2.5, 0], [0, 0, -2.8]]}, {"site": "Te", "mean": -2.07, "tensor": [[-2.37, 0, 0], [0, -2.37, 0], [0, 0, -1.46]]}, {"site": "Se", "mean": -2.27, "tensor": [[-2.59, 0, 0], [0, -2.59, 0], [0, 0, -1.62]]}], "infrared_active_frequencies_cm-1": [42, 63, 77, 78, 108, 121, 131, 150, 177, 183, 279, 282, 527, 583], "permittivity_that_each_adds": [0.02, 0.04, 0.36, 0.02, 0.39, 0.67, 1.89, 0.85, 0.01, 0.0, 1.77, 0.07, 0.31, 0.0], "other_optical_frequencies_cm-1": [], "highest_polar_longitudinal_frequency_cm-1": 586}, "ground_state": {"method": "r²SCAN", "program": "dft", "energy_above_hull_meV_per_atom": 43, "magnetic_order": "none"}, "notes_on_the_results": {"notes": ["The k-mesh may be coarse for the vibrations. It wasn't refined further, since a small error in their forces would change the static permittivity by under 4%.", "The least direct gap is only 1.48 eV in r²SCAN, whose gaps are usually too narrow, so the electronic permittivity and the figures that grow with it may be too large. In our tests r²SCAN's ε∞ was 7% above measurement in GaAs, but 29% in Cu₂O, whose band edge has d states.", "Of the 6.39 that the ions add to the mean permittivity, 1.89 comes from the vibration at 131 cm⁻¹ (kinetic energy 51% Zn and 49% Se), 1.77 from that at 279 cm⁻¹ (93% O) and 0.85 from that at 150 cm⁻¹ (68% Zn and 32% Te). The lowest vibration that adds 0.1 or more is at 77 cm⁻¹ (48% Ba, 24% Zn and 21% Se), and adds 0.36. The polar vibrations' mean frequency, weighted by what each adds and taken over inverse squares, is 142 cm⁻¹. That leaves out those under 77 cm⁻¹, which together add only 0.06.", "The lowest optical vibration's kinetic energy is 44% Ba, 24% Zn, 18% Te and 11% Se, and the highest one's 87% O and 13% Zn."]}, "run_times": {"this_property": ["r²SCAN DFPT Γ-point phonons, permittivity and Born charges with their ground state (8 atoms, 144 k-points, further k-points of its own for the field's response): 42 s on 16 vCPUs (AMD EPYC)."]}}